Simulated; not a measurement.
{"formula": "AgCuCdSiS4", "space_group": "I-4", "property": "electronic permittivity and Born charges", "method": {"name": "HSE06 perturbation theory, with the ions held, on the structure from r²SCAN", "program": "dft", "known_error": "In our tests of HSE06 on 19 crystals without moments, the electronic permittivity was typically 2% from the measured one, and at worst 35% too low."}, "notes": ["Those differ slightly, which adds to the error of any difference between the runs, and can by itself fail a check.", "The indices and the reflectance, at normal incidence, hold well below the gap and above the vibrations, and the polarisability is by Clausius and Mossotti's relation. A single permittivity is a mean over directions, and the single index and the reflectance follow from the mean electronic permittivity. The principal indices are listed lowest first, and the birefringence is their spread.", "Tensors have x along a and y in the plane of a and b, and a Born tensor is that of the atom at its site's listed position, with a row for each direction of the field.", "The structure's stability wasn't tested in HSE06.", "The remaining notes are on the crystal's structure and ground state.", "r²SCAN puts Cu's and Ag's filled d levels too high, so such a compound's gap is typically 0.6 to 1.1 eV too narrow, and can close."], "caution": "Some of these results are doubtful; see the notes after them.", "values": {"electronic_permittivity": 5.82, "refractive_index": 2.41, "principal_refractive_indices": [2.401, 2.42, 2.42], "birefringence": 0.019, "reflectance_below_the_gap": 0.171, "electronic_polarisability_Å3_per_formula_unit": 24.2, "electronic_permittivity_tensor": [[5.85, 0, 0], [0, 5.85, 0], [0, 0, 5.76]], "born_charges_e": [{"site": "Ag", "mean": 1.0, "tensor": [[0.98, -0.05, 0], [0.05, 0.98, 0], [0, 0, 1.03]]}, {"site": "Cu", "mean": 0.81, "tensor": [[0.77, 0.08, 0], [-0.08, 0.77, 0], [0, 0, 0.88]]}, {"site": "Cd", "mean": 2.37, "tensor": [[2.69, 0.05, 0], [-0.05, 2.69, 0], [0, 0, 1.75]]}, {"site": "Si", "mean": 2.95, "tensor": [[2.97, -0.06, 0], [0.06, 2.97, 0], [0, 0, 2.9]]}, {"site": "S", "mean": -1.78, "tensor": [[-1.84, 0.66, 0.33], [0.68, -1.86, -0.3], [0.32, -0.22, -1.64]]}]}, "structure": {"cell": {"a": 5.555, "c": 10.663}, "sites": [["Ag", "2a", 0, 0, 0], ["Cu", "2b", 0, 0, 0.5], ["Cd", "2c", 0, 0.5, 0.25], ["Si", "2d", 0, 0.5, 0.75], ["S", "8g", 0.1992, 0.2644, 0.6291]], "relaxed_in": "r²SCAN", "starting_structure": "a calculated one from the Open Quantum Materials Database"}, "ground_state": {"method": "r²SCAN", "program": "dft", "energy_above_hull_meV_per_atom": 11, "magnetic_order": "none"}, "notes_on_the_results": {"notes": ["The field's k-mesh was a little too coarse. So HSE06's response is corrected by two thirds of the change that r²SCAN shows from that mesh to a converged one, since HSE06's electronic permittivity changed by about that share in our tests. Uncorrected, the mean electronic permittivity is 5.72.", "Where the gap without exact exchange is narrow or closed, as it is here, HSE06's electronic permittivity can be far off."]}, "run_times": {"this_property": ["HSE06 single point (8 atoms, 4×4×4 k-mesh): 20 s on 16 vCPUs (AMD EPYC).", "HSE06 DFPT permittivity and Born charges with their ground state (8 atoms, 4×4×4 k-mesh): 7.5 min on 16 vCPUs (Intel Xeon).", "r²SCAN DFPT permittivity and Born charges with their ground state (8 atoms, 4×4×4 k-mesh): 1.9 min on 4 vCPUs (AMD EPYC).", "r²SCAN DFPT permittivity and Born charges with their ground state (8 atoms, 128 k-points, 128-point k-mesh for the density and further k-points of its own for the field's response): 30 s on 16 vCPUs (AMD EPYC).", "Together these used 2.3 vCPU-hours."]}}